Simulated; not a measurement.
{"formula": "Mg3Rh4Ga", "space_group": "P4/mmm", "property": "plasma frequency and Fermi velocity", "method": {"name": "r²SCAN", "program": "The DFT code and BoltzTraP2 26.3.1", "known_error": "In our tests on 28 metals, its plasma frequencies missed the measured ones by 13% in the median and were mostly too high, most of all in the magnets Fe and FeSn, at 1.7 and 2.6 times the measured."}, "notes": ["BoltzTraP2 interpolated the bands from 432 irreducible k-points. The sums over the Fermi surface are at 300 K, without spin–orbit coupling. The plasma frequency is Drude's, unscreened. All electrons are taken to have one mean free path λ, which isn't calculated. Correlations that make electrons heavier are left out."], "structure": {"cell": {"a": 4.319, "c": 6.138}, "sites": [["Mg", "1a", 0, 0, 0], ["Mg", "1b", 0, 0, 0.5], ["Mg", "1c", 0.5, 0.5, 0], ["Rh", "4i", 0, 0.5, 0.259], ["Ga", "1d", 0.5, 0.5, 0.5]], "relaxed_in": "r²SCAN", "starting_structure": "a calculated one from the Open Quantum Materials Database"}, "values": {"plasma_frequency_eV": 6.2, "rms_fermi_velocity_1e5_m_per_s": 7.42, "resistivity_times_mean_free_path_1e-16_ohm_m2": 9.83, "lowest_plasma_frequency_eV": 6.2, "highest_plasma_frequency_eV": 6.21, "resistivity_times_mean_free_path_along_best_axis_1e-16_ohm_m2": 9.82, "resistivity_times_mean_free_path_along_worst_axis_1e-16_ohm_m2": 9.85}, "ground_state": {"method": "r²SCAN", "program": "dft", "energy_above_hull_meV_per_atom": 1, "magnetic_order": "none"}, "notes_on_the_results": {"notes": ["The plasma frequency is 6.21 eV in the ab plane and 6.20 along c, with a root mean square of 6.20. On their own k-mesh, these sums have 0.38 states per eV and atom at the Fermi level.", "The resistivity times λ is 9.82 × 10⁻¹⁶ Ω m² in the ab plane and 9.85 along c, with a harmonic mean of 9.83."]}, "run_times": {"this_property": ["r²SCAN single point with band energies, 2 runs (8 atoms, 392 k-points): 12 s (bands at 168 k-points) and 20 s (bands at 75 k-points) on 4 vCPUs (AMD EPYC).", "r²SCAN single point with band energies, 3 runs (8 atoms, 392 k-points): from 8 s (bands at 432 k-points) to 10 s (bands at 320 k-points) on 16 vCPUs (AMD EPYC), summing to 27 s.", "BoltzTraP2, band interpolation and Boltzmann transport, 3 runs (8 atoms, 9 bands): from 10 s (75 irreducible k-points) to 13 s (432 irreducible k-points) on 4 vCPUs (AMD EPYC), summing to 33 s.", "Together these used 12 vCPU-minutes."]}}